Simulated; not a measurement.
{"formula": "Sc2PtCu", "space_group": "Fm-3m", "property": "optical response and colour of a metal", "method": {"name": "r²SCAN", "program": "dft", "known_error": "In our tests on 21 metals, its reflectance near 633 nm missed the measured one by 4 percentage points in the median, but by 19 to 28 in copper, TiN and AuAl₂, and in an earlier test by 38 in VN."}, "notes": ["The spectrum is that of independent particles, without local fields or spin–orbit coupling. The free electrons' damping isn't calculated, but taken as 0.1 eV. The transitions between bands are smeared by 0.1 eV, and their lifetimes, which would smooth peaks and dips, are left out.", "A reflectance is a flat surface's at normal incidence, and the colour is that of its mirror reflection in daylight. They and ε are means over polarisations. The film is free-standing and has that mean ε, and the sunlight is AM1.5G. The sphere is far smaller than the wavelength, and a value for a range is a mean over photon energy. The dip is the lowest clear local minimum from 390 to 750 nm, and its place is only rough.", "r²SCAN puts the filled d bands of Cu too high, so any transitions from them begin too low, in a true metal by some tenths of an eV.", "The lowest plasmon is taken as the first energy at which ε₁ rises through zero with an ε₂ under 2, or under 5 if that zero is sharp. The strongest peak of energy loss can lie far higher. Over 8 eV ε₁ often grazes zero, so the plasmon can be many eV wide, and another zero could have counted. Its energy hasn't been tested against measurement."], "values": {"unscreened_plasma_energy_of_free_electrons_eV": 5.4, "lowest_plasmon_eV": 12.88, "interband_onset_eV": null, "reflectance_percent": {"450 nm": 22, "550 nm": 35, "633 nm": 49, "650 nm": 53}, "permittivity_at_633_nm": {"ε1": -3.1, "ε2": 5.6}, "dip_in_reflectance": {"wavelength_nm": 440, "reflectance_percent": 21}, "interband_ε2": {"0.5 eV": 79, "0.75 eV": 49, "1 eV": 21, "1.25 eV": 9.7, "1.5 eV": 6.0, "2 eV": 5.2, "3 eV": 4.3, "5 eV": 11}, "plasmonic_quality_−ε1/ε2_at_633_nm": 0.56, "colour_CIELAB": {"L*": 67, "a*": 5, "b*": 19, "C*": 19}, "sunlight_absorbed_by_an_opaque_piece_percent": 40, "daylight_through_a_10_nm_film_percent": 56, "absorption_of_a_small_sphere_in_water_um2_per_um3": {"400 to 700 nm": 28, "700 to 1350 nm": 7.1}, "mean_interband_ε2_from_800_to_2500_nm": 31}, "structure": {"cell": {"a": 6.517}, "sites": [["Sc", "8c", 0.25, 0.25, 0.25], ["Pt", "4a", 0, 0, 0], ["Cu", "4b", 0.5, 0.5, 0.5]], "relaxed_in": "r²SCAN", "starting_structure": "a calculated one from the Alexandria database"}, "ground_state": {"method": "r²SCAN", "program": "dft", "energy_above_hull_meV_per_atom": 0, "magnetic_order": "none"}, "notes_on_the_results": {"notes": ["The mean ε₁ first rises through zero at 2.31 eV, but with an ε₂ of 6.0 that is too damped to count as a plasmon. The lowest zero that is sharp, or has little loss, is the plasmon at 12.88 eV.", "Up to 8 eV, the mean ε₂ of the transitions between bands has local peaks of 85 at 0.6 eV and 13 at 4.6 eV. It is already over 1 at 0.3 eV, the lowest energy that is looked at, so no onset is given. A clear window, in which it stays under 1 just above the plasmon, is looked for only where the plasmon lies under 5 eV.", "Between 0.5 and 5 eV, a small sphere of it in water absorbs with its most prominent peak at 1.98 eV, where its cross-section for each volume is 37 μm² per μm³ and ε is −2.9 + 5.6i. The sphere's plasmon needs ε₁ near −3.5 and a small ε₂."]}, "run_times": {"this_property": ["r²SCAN single point with independent-particle optics (4 atoms, 1,024 k-points, 37 empty bands): 94 s on 4 vCPUs (AMD EPYC)."]}}